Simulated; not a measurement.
{"title": "Selective deposition: the packing of a layer of pyridine on amorphous SiO₂ with 4.1 OH per nm²", "series": [{"series": "Selective deposition: a layer of pyridine on each surface", "what_changes": "the surface"}, {"series": "Selective deposition: a layer of each inhibitor on amorphous SiO₂ with 4.1 OH per nm²", "what_changes": "the inhibitor"}], "layer": "a layer of whole pyridine molecules", "equation": "pyridine → pyridine*", "notation": "A star marks what is bound to the surface.", "method": {"slab": "The slab was cut from a glass that the learned potential PET-MAD-S 1.6 quenched from the melt, and that r²SCAN+rVV10 relaxed to zero stress. Its lower part is held, and the cut bonds there are capped with H or OH. That potential chose which silanols to condense, and annealed the top, and r²SCAN+rVV10 then chose among several forms. For this record DFT relaxed all but the 34 held atoms of the slab's 101 (Si₂₉H₁₂O₆₀), in a periodic cell of 12.05 by 12.04 Å at 91° (1.45 nm²) that is 27.5 Å high.", "dft": "Plane-wave PAW DFT, with a cutoff of 540 eV (around which the plane waves fade out), the Γ point alone, Gaussian smearing of 0.01 eV and a dipole correction. Each gas is one molecule in a box, at the same cutoff. Structures were converged on r²SCAN+rVV10's own forces, nearly always to 0.04 eV/Å, and to 0.1 unless a doubt says otherwise, by our optimiser, in which a learned potential only chooses the next point. Each energy is then a single point with a search for lower electronic states, magnetic ones included. The values in HSE06-D3(BJ), optB88-vdW, rev-vdW-DF2 and ωB97M-V are such single points on r²SCAN+rVV10's structures, and not those methods' own minima or saddles.", "form": "Its form is the adsorbed molecule's, with no further reaction.", "search": "Molecules were added one at a time, from 405 starts in all, which the potential PET-MAD (PET-MAD-S 1.6, learned from r²SCAN without spin), with D3(BJ) added, relaxed and ranked. The molecules could change their sites, and evenly spaced starts were tried too. The best were also annealed from 450 K with a second learned potential. At each listed coverage DFT took a few steps from the best few of each search, and relaxed the lowest. A lower packing may exist."}, "known_errors": ["This method's transition states missed our check against measurements: r²SCAN+rVV10 put 18 of 19, mostly of small molecules on silicon and metals, lower against the gas than experiments do, and was off by 0.38 eV on average (76% of their mean size, or 3.7 decades in a rate at 250 °C), and rev-vdW-DF2 by 0.30 eV (59%). A second check judged r²SCAN+rVV10's mean errors by pass marks that we fixed beforehand. Its measurements are mostly of small molecules, and its desorptions mostly of weakly bound ones, near 200 K. The 55 free-energy barriers to desorption from metals were 22% off, mostly too high, which passes, but is no better than guessing one value for all (rev-vdW-DF2 was 30% off, mostly too low, and misses). Without Au and Ag r²SCAN+rVV10's error is 32%, which would miss. The 31 on bare oxides and graphite were 18% off, which passes (rev-vdW-DF2 was 29% off, and misses). The 20 prefactors of desorption were 1.5 decades off, mostly too high, which only just passes, but is no better than guessing one value for all. The 16 free-energy barriers to a first reaction on metals were 26% off, mostly too low, which misses (rev-vdW-DF2 was 26% off, mostly too low, and misses). The 14 free-energy barriers to a layer's decomposition on metals were 51% off, mostly too high, which misses, and is no better than guessing one value for all (rev-vdW-DF2 was 50% off, and misses). The worst was four times too high, in a perfect layer that left its fragments no free site, and 3 more layers gave no value. The 10 chances that a precursor reacts at a collision were 4.2 decades off, too high in 8, which misses, and is no better than guessing one value for all (rev-vdW-DF2 was 4.0 decades off, too high in 8, and misses). About half of those references are our estimates from the dose that saturates a face, whereas the calculation is for its best site. The 12 chances that H₂ or CH₄ reacts at a collision with a metal were 1.6 decades off, too high in 12, which passes (rev-vdW-DF2 was 1.0 decades off, too high in 10, and passes). The 43 full layers' densities were 27% off, which misses. On metals the outcome was right for 42 of 43 molecules that react on heating, and 18 of 27 that leave whole, which misses. Another 5 of its slowest cases hadn't ended. No rate was checked for a precursor of Mo, Ru or Hf, on a native oxide, or for any precursor on a layer.", "Of 30 random early layers that were searched again, twice as hard and from another seed, 28 (nine on conductors) were compared in r²SCAN+rVV10, as the other two had since been given another form. The full layer's count changed in 10 (36%), by one molecule in seven and by two in three, so its density is rough. At the same coverage the mean energy of adding moved by 0.05 eV on average (4% of its mean size), either way. The first molecule's moved by over 0.1 eV in five, and by 0.69 eV (32%) at most.", "This is one patch of 1.5 nm² of one glass, whose sites differ from each other and from other patches'. It has strained small rings, and hollows about 5 Å deep.", "Every molecule takes one form, that of the first on the clean face, and counts only if it lies about as close to the face as that. Later reactions, such as further bonds to the face or cross-links, are left out, as are the barriers to adding each molecule. The cell holds a whole number of molecules, so the density comes in steps of 0.69 per nm². A real layer has disorder and gaps that so small a cell can't show.", "Energies are electronic ones, extrapolated to no smearing, with no zero-point, thermal or entropy terms and no spin–orbit coupling. They hold for this slab and coverage, and the slab's size wasn't varied for this case.", "These are calculated steps on ideal slabs, and no forecast of whether or where a film grows, even where the methods agree. A rule that we built on such steps called 22 of 50 published cases of selective deposition rightly (44%), where always saying “no selectivity” gets 25.", "The SiO₂ slab isn't in its lowest form. The values here count from the slab as it was prepared, unless they say otherwise."], "doubts": ["Some of these results are doubtful; see the notes after them."], "coverages": {"about": "An energy of adding is the equation's, for each molecule that was added since the row before, and is negative where that is favourable. Heights are those of each molecule's top atom above the clean face's four highest heavy atoms. The hidden share and the widest opening (a circle's diameter) are of the molecules' van der Waals spheres, seen from straight above. The spacing is the mean distance to the nearest molecule's foot. Charges are Bader's, for each molecule's largest fragment. All but the energies are r²SCAN+rVV10's.", "in_order": [{"molecules": 0, "per_nm2": 0.0, "protons_on_the_face": {"O–H": 6}, "dipole_e_Å": -0.49, "levels_from_the_vacuum_eV": {"highest_filled": -8.16, "lowest_empty": -1.93}}, {"molecules": 1, "per_nm2": 0.7, "energy_of_adding_eV": {"r²SCAN+rVV10": -1.17, "rev-vdW-DF2": -1.15, "optB88-vdW": -1.32, "HSE06-D3(BJ)": -1.28, "ωB97M-V": -1.12}, "bonds_to_the_face": "none", "hydrogen_bonds": {"the face's O–H to its N": {"for_each_molecule": 1.0, "mean_Å": 1.54}}, "heights_Å": [1.0], "spacing_Å": 12.0, "hidden_share": 0.22, "widest_opening_Å": 9.9, "charge_e": 0.1, "protons_on_the_face": {"O–H": 6}, "dipole_e_Å": -0.44, "levels_from_the_vacuum_eV": {"highest_filled": -7.41, "lowest_empty": -2.36}}, {"molecules": 2, "per_nm2": 1.4, "bonds_to_the_face": "none", "hydrogen_bonds": {"the face's O–H to its N": {"for_each_molecule": 1.0, "mean_Å": 1.61}}, "heights_Å": [0.7, 2.7], "spacing_Å": 6.9, "hidden_share": 0.45, "widest_opening_Å": 5.2, "charge_e": 0.09, "protons_on_the_face": {"O–H": 6}, "dipole_e_Å": -0.18, "levels_from_the_vacuum_eV": {"highest_filled": -7.0, "lowest_empty": -2.08}}, {"molecules": 3, "per_nm2": 2.1, "is": "the full layer", "bonds_to_the_face": "none", "hydrogen_bonds": {"the face's O–H to its N": {"for_each_molecule": 1.0, "mean_Å": 1.63}}, "heights_Å": [0.6, 3.7, 4.2], "spacing_Å": 4.4, "hidden_share": 0.55, "widest_opening_Å": 5.6, "charge_e": 0.08, "protons_on_the_face": {"O–H": 6}, "dipole_e_Å": 0.52, "levels_from_the_vacuum_eV": {"highest_filled": -6.41, "lowest_empty": -1.79}}, {"molecules": 4, "per_nm2": 2.8, "is": "one more than the full layer", "bonds_to_the_face": "none", "hydrogen_bonds": {"the face's O–H to its N": {"for_each_molecule": 1.0, "mean_Å": 1.65}}, "heights_Å": [0.4, 3.7, 4.1, 4.1], "spacing_Å": 3.6, "hidden_share": 0.65, "widest_opening_Å": 4.0, "charge_e": 0.07, "protons_on_the_face": {"O–H": 6}, "dipole_e_Å": 0.78, "levels_from_the_vacuum_eV": {"highest_filled": -5.98, "lowest_empty": -1.78}}]}, "full_layer": {"criterion": "By our own criterion the layer is full once further molecules would each gain over 0.5 eV less than the first, on average. That is the least limit that we use.", "molecules": 3, "per_nm2": 2.1, "count_by_each_method_among_the_listed_coverages": {"r²SCAN+rVV10": 3, "rev-vdW-DF2": 3, "optB88-vdW": 3, "HSE06-D3(BJ)": 2, "ωB97M-V": 4}}, "values": [{"quantity": "the energy of adding the first molecule", "eV": {"r²SCAN+rVV10": -1.17, "rev-vdW-DF2": -1.15, "optB88-vdW": -1.32, "HSE06-D3(BJ)": -1.28, "ωB97M-V": -1.12}, "agreement": "The slab's 5 methods with dispersion agree on the sign, and span 0.20 eV, or 17% of r²SCAN+rVV10's value."}, {"quantity": "the mean energy of adding a molecule, up to the full layer", "eV": {"r²SCAN+rVV10": -0.95, "rev-vdW-DF2": -0.91, "optB88-vdW": -1.07, "HSE06-D3(BJ)": -1.0, "ωB97M-V": -0.92}, "agreement": "The slab's 5 methods with dispersion agree on the sign, and span 0.16 eV, or 17% of r²SCAN+rVV10's value."}], "desorption": {"about": "Rates are by transition-state theory, from each named method's energies on r²SCAN+rVV10's structures, with a value for each temperature. The spread is the range of the methods' logarithms. rev-vdW-DF2 and optB88-vdW are close kin, so their agreement shows little. Gases are ideal, with their translation, rigid rotation, symmetry number and spin. Calculated vibrations are r²SCAN+rVV10's harmonic ones, of the whole molecule and of the surface's light atoms that it engages. A small imaginary one counts as real, and any under 50 cm⁻¹ is raised to that. Every site is taken to cover 0.2 nm², to match the calculated one, to ignore its neighbours and to trap each molecule that strikes it while it's empty. Desorption follows from that by detailed balance. “At once” marks a constant over kT/h, about 10¹³ s⁻¹, where this theory fails and no spread is given. Tunnelling, other conformers and a weakly bound molecule's free gliding are left out, so the spread isn't the whole error. These are single steps on an ideal face, and not rates of growth. The rates below, of a molecule alone and from the full layer, both take the vibrations of a lone molecule on the clean face.", "celsius": [150, 250, 350, 450], "log10_per_second_alone": {"r²SCAN+rVV10": [3.8, 6.3, 7.9, 9.1], "rev-vdW-DF2": [4.1, 6.5, 8.1, 9.3], "optB88-vdW": [2.0, 4.9, 6.8, 8.1], "HSE06-D3(BJ)": [2.5, 5.3, 7.1, 8.4], "ωB97M-V": [4.4, 6.8, 8.3, 9.5], "spread": [2.4, 1.9, 1.5, 1.4]}}, "structure": {"about": "The full layer as r²SCAN+rVV10 relaxed it, in Å, without the hydrogens on carbon. The vacuum lies along +z.", "cell_in_the_plane": [[12.05, 0.0], [-0.18, 12.04]], "molecules": ["C 3.98 15.90 15.16; C 3.56 17.12 15.67; C 2.23 17.25 16.02; N 1.33 16.27 15.87; C 1.75 15.09 15.40; C 3.07 14.86 15.05", "C 10.94 -1.16 18.76; C 9.80 -0.37 18.80; C 8.84 -0.52 17.81; N 8.97 -1.41 16.83; C 10.07 -2.17 16.79; C 11.08 -2.08 17.73", "C 10.85 4.74 19.45; C 12.09 4.14 19.27; C 12.18 3.05 18.42; N 11.12 2.54 17.78; C 9.93 3.11 17.97; C 9.75 4.21 18.80"]}, "notes_on_the_results": {"doubts": ["By r²SCAN+rVV10 this form wouldn't be taken up in 100 s at 100 Pa and then stay for a second, between 100 and 300 °C, so the layer may not form.", "The layer that we call full hides 55% of the face, not counting the face's own groups, and has an opening 5.6 Å wide. One more molecule can be added, and only our criterion on its energy stops the layer there."]}, "run_times": ["search for a layer's packing with the learned potential PET-MAD and D3(BJ), 6 runs (112 to 167 atoms): 313 to 542 s each on 32 vCPUs (Intel Xeon).", "r²SCAN+rVV10 relaxation, with the learned potential PET-MAD choosing the steps, 3 runs (101 to 123 atoms): 23 to 74 s each on 16 vCPUs (AMD EPYC).", "r²SCAN+rVV10 single point, with a search for lower electronic states, 8 runs (101 to 156 atoms): 39 to 97 s each on 16 vCPUs (AMD EPYC).", "anneals by molecular dynamics, and relaxations with a learned potential, and not DFT, 5 runs (112 to 156 atoms): 145 to 180 s each on one shared H100.", "r²SCAN+rVV10 start of a relaxation, with the learned potential PET-MAD choosing the steps, 25 runs (112 to 156 atoms): 32 to 66 s each on 16 vCPUs (AMD EPYC).", "r²SCAN+rVV10 relaxation of a molecule in the DFT code, with the learned potential PET-MAD choosing the steps (11 atoms): 25 s on 8 vCPUs (AMD EPYC).", "r²SCAN+rVV10 single point of a molecule in the DFT code, with a search for lower electronic states (11 atoms): 41 s on 8 vCPUs (AMD EPYC).", "search for a layer's weakest molecule with the learned potential PET-MAD and D3(BJ) (134 atoms): 46 s on 16 vCPUs (Intel Xeon).", "rev-vdW-DF2 single point, with a search for lower electronic states, 6 runs (101 to 145 atoms): 35 to 49 s each on 16 vCPUs (AMD EPYC).", "optB88-vdW single point, with a search for lower electronic states, 6 runs (101 to 145 atoms): 28 to 48 s each on 16 vCPUs (AMD EPYC).", "HSE06-D3(BJ) single point, with a search for lower electronic states, 6 runs (101 to 145 atoms): 13 to 20 s each on one H200.", "ωB97M-V single point, with a search for lower electronic states, 6 runs (101 to 145 atoms): 27 to 44 s each on one H200.", "rev-vdW-DF2 single point of a molecule in the DFT code, with a search for lower electronic states (11 atoms): 12 s on 8 vCPUs (AMD EPYC).", "optB88-vdW single point of a molecule in the DFT code, with a search for lower electronic states (11 atoms): 18 s on 8 vCPUs (AMD EPYC).", "HSE06-D3(BJ) single point of a molecule in the DFT code, with a search for lower electronic states (11 atoms): 22 s on 8 vCPUs (AMD EPYC).", "ωB97M-V single point of a molecule in the DFT code, with a search for lower electronic states (11 atoms): 46 s on 8 vCPUs (AMD EPYC)."]}